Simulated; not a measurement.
{"formula": "AlTe", "space_group": "C2/m", "property": "relaxed structure and formation energy", "method": {"name": "r²SCAN+rVV10", "program": "dft", "known_error": "On layered crystals in our tests, it missed measured formation enthalpies by 0.08 eV per atom and volumes by 1.9% on average. Its competing phases and elements may have used any of our builds. Put on one zero, their energies agreed within 0.13 meV per atom in nine of ten, but about one magnetic run in fifty ended in another state."}, "notes": ["The values with spin–orbit coupling rest on a further run, with no atom moved. All the others leave it out.", "The hull is built from a list of measured and predicted phases of these elements, in the same method. Most of those were relaxed by a learned potential and then loosely by DFT, which in a few left the potential's cell as it was.", "A label such as Al1 counts that element's sites, in the structure's order.", "The formation energy is relative to fcc Al and trigonal Te.", "The gap in r²SCAN+rVV10 is typically 20 to 30% too narrow, by our tests."], "structure": {"cell": {"a": 17.989, "b": 4.093, "c": 10.701, "beta": 106.44}, "sites": [["Al", "4i", 0.0656, 0, 0.0864], ["Al", "4i", 0.255, 0, 0.6962], ["Al", "4i", 0.3592, 0, 0.5782], ["Te", "4i", 0.0451, 0, 0.3265], ["Te", "4i", 0.3432, 0, 0.3234], ["Te", "4i", 0.344, 0, 0.9431]], "relaxed_in": "r²SCAN+rVV10", "before_relaxation": {"source": "a calculated one from the Alexandria database", "space_group": "C2/m", "cell": {"a": 19.544, "b": 4.126, "c": 11.326, "beta": 111.68}, "sites": [["Al", "4i", 0.0642, 0, 0.0886], ["Al", "4i", 0.2604, 0, 0.6897], ["Al", "4i", 0.3542, 0, 0.5816], ["Te", "4i", 0.0525, 0, 0.3199], ["Te", "4i", 0.3328, 0, 0.3334], ["Te", "4i", 0.352, 0, 0.9352]]}}, "values": {"formation_energy_eV_per_atom": -0.439, "energy_above_hull_meV_per_atom": 3, "cohesive_energy_eV_per_atom": 3.56, "band_gap_eV": 1.78, "gap_is_direct": false, "least_direct_gap_eV": 1.95, "density_g_per_cm3": 4.08, "volume_Å3_per_atom": 31.49, "magnetic_order": "none", "formation_energy_with_spin_orbit_eV_per_atom": -0.43, "band_gap_with_spin_orbit_eV": 1.73, "least_direct_gap_with_spin_orbit_eV": 1.91, "dimensions_of_bonding": 2, "is_polar": false, "nearest_neighbours_Å": {"Al–Al": 2.54, "Al–Te": 2.66}, "neighbours": {"Al1": "1 Al at 2.55 Å and 3 Te (2 at 2.69 and 1 at 2.70 Å) [AlTe₃, with angles of 99 and 111°]", "Al2": "1 Al at 2.54 Å and 3 Te at 2.67 Å [AlTe₃, with angles of 100 and 106°]", "Al3": "1 Al at 2.54 Å and 3 Te (1 at 2.66 and 2 at 2.68 Å) [AlTe₃, with angles of 99 and 105°]", "Te1": "3 Al (2 at 2.68 and 1 at 2.70 Å)", "Te2": "3 Al (1 at 2.66 and 2 at 2.67 Å)", "Te3": "3 Al (1 at 2.67 and 2 at 2.69 Å)"}, "lowest_mixture_of_other_formulas": [{"formula": "Al7Te10", "space_group": "R32", "share_of_atoms": 0.85, "formation_energy_eV_per_atom": -0.52, "structure_is_from": "the Materials Project"}, {"formula": "Al", "share_of_atoms": 0.15}], "energy_above_that_mixture_meV_per_atom": 3}, "notes_on_the_results": {"notes": ["DFT reaches this structure both by itself and after a learned potential has taken the relaxation's first steps. No distortion of lower symmetry was looked for, except any that an order of spins or orbitals brings, so the crystal may be unstable against one.", "Through its 3 Te, each Al shares corners with 6 Al (Al–Te–Al 88 to 100°).", "The strongest bonds, judged by their lengths, form layers, and the shortest contact between those is Te–Te at 4.07 Å.", "An estimate puts this formula's other structure higher. It rests on a stored DFT result in the DFT code's r²SCAN, shifted by a fit to the scale of the DFT code's r²SCAN+rVV10. Only the shift depends on a structure that a learned potential relaxed.", "No moments survive from a start with parallel spins.", "The band gap is indirect, from the zone-boundary point k = (1, 0, −0.5) to a point near k = (0, 0.36, 0.49). The least direct gap lies at the zone-boundary point k = (1, 0, −0.5). Here k is in the reciprocal axes of the conventional cell."]}, "run_times": {"relaxation_and_ground_state": ["The learned potential PET-MAD, first guess at the structure, which DFT may not use (12 atoms): 15 s on 4 vCPUs (AMD EPYC).", "r²SCAN+rVV10 single point, 3 runs (12 atoms): from 11 s (25 k-points) to 18 s (24 k-points, spin-polarised) on 4 vCPUs (AMD EPYC), summing to 46 s.", "r²SCAN+rVV10 relaxation, 4 runs (12 atoms): from 10 s (25 k-points, 3 steps) to 14 s (24 k-points, 7 steps) on 16 vCPUs (AMD EPYC), summing to 48 s.", "r²SCAN+rVV10 single point with band energies, 2 runs (12 atoms, 36 k-points): 10 s (bands at 50 k-points) and 11 s (bands at 64 k-points) on 16 vCPUs (AMD EPYC).", "r²SCAN+rVV10 single point with band energies, 4 runs (12 atoms, 36 k-points, bands at 15 k-points): 14 to 16 s each on 4 vCPUs (AMD EPYC), summing to 61 s.", "r²SCAN+rVV10+SOC single point with band energies (12 atoms, 25 k-points, bands at 11 k-points): 14 s on 16 vCPUs (AMD EPYC).", "Together these used 30 vCPU-minutes."]}}